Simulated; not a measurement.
{"material": "Au(111) on NiSi(210) (MnP structure)", "family": "metal films on silicides and a germanide", "design": {"metal": "Au(111)", "substrate": "NiSi(210)"}, "interface": "Au(111) on NiSi(210) (MnP structure)", "metal_structure": "fcc", "model": "A clean film on a clean face, at 0 K. It is strained to a common cell with at least six of its atoms to a layer, and never to a smaller one or a multiple of that, even where the two lattices match, so it usually meets the face at many different sites. The work of adhesion is the work to part them, or twice the metal's surface energy if that is less. The contact angle follows from it by the Young–Dupré equation.", "method": "r²SCAN+rVV10 with PAW at 450 eV, in the DFT code. The learned potential PET-MAD searched for the face's reconstruction and the film's placing, and DFT relaxed the lowest that it found, with the ceramic's lower half held and the film's outer layers rigid. There is no dipole correction. Each material's crystal and surface energy, and an insulator's band edges, were calculated once beforehand, and aren't among this design's timed runs.", "check_against_measurements": {"summary": "No measurement of wetting was found for these crystals, so the values are unchecked. On insulating oxides and halides, the same method's changes were 0.73 J/m² off, against 0.84 for predicting none.", "properties": {}}, "work_of_adhesion_J_per_m2": 2.45, "work_to_part_J_per_m2": 2.57, "work_to_part_before_sides_relax_J_per_m2": 3.1, "work_to_part_by_PET_MAD_J_per_m2": 1.96, "given_back_as_sides_relax_J_per_m2": {"film": 0.44, "ceramic": 0.09}, "contact_angle_degrees": 0, "metal_surface_energy_J_per_m2": 1.22, "ceramic_surface_energy_mean_of_both_faces_J_per_m2": 2.23, "first_layer_above_highest_ceramic_atom_angstrom": 1.6, "first_layer_to_nearest_ceramic_atom": {"Au–Si": {"least_angstrom": 2.36, "mean_angstrom": 2.56, "film_atoms": 19, "film_atoms_near_the_least": 16, "near_means_within_angstrom": 0.35}, "Au–Ni": {"least_angstrom": 2.57, "mean_angstrom": 2.71, "film_atoms": 19, "film_atoms_near_the_least": 17, "near_means_within_angstrom": 0.35}}, "in_the_top_angstrom_of_a_cell_of_the_bare_face": "2 Si and 2 Ni", "area_angstrom2": 139.9, "film_principal_strains": [0.0511, -0.0378], "angle_as_laid_between_film_shortest_in_plane_bond_and_face_shortest_repeat_degrees": 8.6, "k_mesh": [3, 2, 1], "crystals": ["NiSi is indexed in Pnma, with a = 5.106 Å, b = 3.337 Å, c = 5.549 Å, as DFT relaxed it. It started from the Crystallography Open Database's entry 2300558, which PET-MAD relaxed first."], "structure_relaxed_by_PET_MAD": {"cell_angstrom": [[-8.403, 5.549, 0.0], [-8.403, -11.098, 0.0], [0.0, 0.0, 29.618]], "elements": ["Si", "Si", "Si", "Si", "Si", "Si", "Ni", "Ni", "Ni", "Ni", "Ni", "Ni", "Ni", "Ni", "Ni", "Ni", "Ni", "Ni", "Si", "Si", "Si", "Si", "Si", "Si", "Si", "Si", "Si", "Si", "Si", "Si", "Ni", "Ni", "Ni", "Ni", "Ni", "Ni", "Ni", "Ni", "Ni", "Ni", "Ni", "Ni", "Si", "Si", "Si", "Si", "Si", "Si", "Si", "Si", "Si", "Si", "Si", "Si", "Ni", "Ni", "Ni", "Ni", "Ni", "Ni", "Ni", "Ni", "Ni", "Ni", "Ni", "Ni", "Si", "Si", "Si", "Si", "Si", "Si", "Si", "Si", "Si", "Si", "Si", "Si", "Ni", "Ni", "Ni", "Ni", "Ni", "Ni", "Ni", "Ni", "Ni", "Ni", "Ni", "Ni", "Si", "Si", "Si", "Si", "Si", "Si", "Si", "Si", "Si", "Si", "Si", "Si", "Ni", "Ni", "Ni", "Ni", "Ni", "Ni", "Ni", "Ni", "Ni", "Ni", "Ni", "Ni", "Si", "Si", "Si", "Si", "Si", "Si", "Au", "Au", "Au", "Au", "Au", "Au", "Au", "Au", "Au", "Au", "Au", "Au", "Au", "Au", "Au", "Au", "Au", "Au", "Au", "Au", "Au", "Au", "Au", "Au", "Au", "Au", "Au", "Au", "Au", "Au", "Au", "Au", "Au", "Au", "Au", "Au", "Au", "Au", "Au", "Au", "Au", "Au", "Au", "Au", "Au", "Au", "Au", "Au", "Au", "Au", "Au", "Au", "Au", "Au", "Au", "Au", "Au", "Au", "Au", "Au", "Au", "Au", "Au", "Au", "Au", "Au", "Au", "Au", "Au", "Au", "Au", "Au", "Au", "Au", "Au", "Au"], "positions_angstrom": [[-11.058, -3.52, 5.5], [-11.058, -9.069, 5.5], [-11.058, 2.029, 5.5], [-15.26, -4.805, 5.5], [-6.857, 0.744, 5.5], [-6.857, -4.805, 5.5], [-13.059, -4.523, 5.808], [-4.656, 1.026, 5.808], [-4.656, -4.523, 5.808], [-8.858, -3.802, 5.809], [-8.858, -9.351, 5.809], [-8.858, 1.747, 5.809], [-5.926, -6.468, 6.818], [-14.329, -6.468, 6.818], [-5.926, -0.919, 6.818], [-10.128, -1.857, 6.818], [-10.128, -7.406, 6.818], [-1.725, -1.857, 6.818], [-7.805, -7.725, 6.86], [-7.805, 3.372, 6.86], [-7.805, -2.176, 6.86], [-12.006, -0.599, 6.86], [-12.006, -6.148, 6.86], [-3.604, -0.599, 6.86], [-13.883, -3.147, 7.312], [-5.48, 2.402, 7.312], [-5.48, -3.147, 7.312], [-9.682, -5.179, 7.312], [-1.278, 0.37, 7.312], [-9.682, 0.37, 7.312], [-15.767, -4.486, 7.772], [-7.364, 1.062, 7.772], [-7.364, -4.486, 7.772], [-11.566, -3.838, 7.771], [-3.162, 1.711, 7.771], [-3.162, -3.838, 7.771], [-8.595, -1.046, 8.78], [-8.595, -6.595, 8.78], [-8.595, 4.503, 8.78], [-12.796, -1.729, 8.78], [-12.796, -7.278, 8.78], [-4.393, -1.729, 8.78], [-10.498, -2.312, 9.03], [-10.498, -7.86, 9.03], [-2.095, -2.312, 9.03], [-6.296, -6.013, 9.03], [-14.699, -6.013, 9.03], [-6.296, -0.464, 9.03], [-8.058, -8.788, 9.457], [-8.058, 2.309, 9.457], [-8.058, -3.24, 9.457], [-12.26, -5.084, 9.457], [-3.857, 0.465, 9.457], [-3.857, -5.084, 9.457], [-9.962, -4.504, 9.715], [-9.962, -10.053, 9.715], [-9.962, 1.045, 9.715], [-14.164, -3.82, 9.715], [-5.76, 1.729, 9.715], [-5.76, -3.82, 9.715], [-11.248, -1.037, 10.837], [-11.234, -6.603, 10.813], [-2.829, -1.053, 10.824], [-7.036, -7.272, 10.81], [-7.023, 3.811, 10.812], [-7.037, -1.728, 10.834], [-13.132, -2.324, 11.044], [-13.121, -7.892, 11.068], [-4.727, -2.325, 11.071], [-8.936, -0.456, 11.062], [-8.929, -5.997, 11.048], [-0.517, -0.459, 11.04], [-10.684, -3.224, 11.482], [-10.668, -8.786, 11.5], [-10.685, 2.308, 11.505], [-14.88, -5.095, 11.498], [-6.472, 0.462, 11.509], [-6.484, -5.078, 11.473], [-12.59, -4.518, 11.724], [-4.15, 1.007, 11.739], [-4.196, -4.489, 11.768], [-8.395, -3.807, 11.75], [-8.375, -9.362, 11.754], [-8.392, 1.72, 11.734], [-5.412, -6.586, 12.783], [-13.858, -6.633, 12.824], [-5.411, -1.044, 12.822], [-9.666, -1.705, 12.824], [-9.624, -7.258, 12.821], [-9.586, 3.811, 12.819], [-7.325, -7.87, 13.124], [-7.313, 3.126, 13.117], [-7.355, -2.344, 13.18], [-11.548, -0.375, 13.204], [-11.545, -5.986, 13.112], [-3.105, -0.451, 13.171], [-13.339, -3.271, 13.506], [-4.916, 2.18, 13.529], [-4.954, -3.269, 13.628], [-9.151, -5.03, 13.538], [-9.092, -10.655, 13.492], [-9.178, 0.542, 13.558], [-15.182, -4.528, 13.732], [-6.857, 0.945, 13.757], [-6.82, -4.546, 13.692], [-11.068, -3.799, 13.679], [-10.972, -9.353, 13.729], [-11.021, 1.834, 13.756], [-8.073, -6.519, 14.766], [-7.91, 4.521, 14.734], [-8.238, -1.031, 14.8], [-12.343, -1.782, 14.79], [-12.265, -7.361, 14.716], [-3.917, -1.719, 14.848], [-10.1, -2.33, 15.049], [-10.066, -7.703, 15.085], [-1.6, -2.068, 15.098], [-5.808, -6.02, 15.066], [-14.034, -5.974, 15.108], [-6.016, -0.796, 15.059], [-13.059, 2.56, 16.984], [-10.562, 1.487, 16.406], [-16.289, 6.304, 16.81], [-13.513, 5.75, 17.029], [-15.542, 0.685, 16.812], [-12.719, -0.288, 16.976], [-9.968, -1.2, 17.124], [-15.665, 3.467, 16.968], [-17.266, -1.703, 17.149], [-14.789, -2.811, 15.886], [-12.155, -3.151, 17.015], [-18.227, 0.934, 15.995], [-20.005, -3.222, 16.895], [-17.518, -4.344, 15.844], [-15.234, -5.263, 17.111], [-20.703, -0.384, 16.899], [-10.956, 4.837, 16.957], [-16.853, -7.576, 17.096], [-22.886, -2.893, 15.83], [-14.177, 4.009, 19.382], [-11.522, 3.158, 19.35], [-8.94, 2.17, 19.391], [-14.659, 6.971, 19.306], [-16.453, 1.956, 19.248], [-13.78, 1.096, 19.32], [-11.117, 0.245, 19.299], [-16.832, 4.877, 19.403], [-18.702, -0.032, 19.074], [-15.989, -0.861, 19.397], [-13.376, -1.836, 19.327], [-19.092, 2.798, 19.414], [-20.913, -2.058, 19.323], [-18.273, -2.972, 19.369], [-15.61, -3.732, 19.329], [-12.984, -4.716, 19.318], [-20.384, -4.961, 19.343], [-17.744, -5.836, 19.302], [-15.161, -6.848, 19.389], [-15.264, 5.361, 21.751], [-12.61, 4.485, 21.751], [-9.957, 3.609, 21.751], [-7.303, 2.733, 21.751], [-17.475, 3.317, 21.751], [-14.822, 2.441, 21.751], [-12.168, 1.564, 21.751], [-9.514, 0.688, 21.751], [-19.686, 1.272, 21.751], [-17.033, 0.396, 21.751], [-14.379, -0.48, 21.751], [-11.726, -1.356, 21.751], [-21.898, -0.772, 21.751], [-19.244, -1.648, 21.751], [-16.59, -2.524, 21.751], [-13.937, -3.4, 21.751], [-21.455, -3.692, 21.751], [-18.802, -4.568, 21.751], [-16.148, -5.445, 21.751], [-13.2, 2.83, 24.118], [-10.546, 1.954, 24.118], [-16.296, 6.627, 24.118], [-13.642, 5.75, 24.118], [-15.411, 0.786, 24.118], [-12.758, -0.09, 24.118], [-10.104, -0.967, 24.118], [-15.854, 3.706, 24.118], [-17.622, -1.259, 24.118], [-14.969, -2.135, 24.118], [-12.315, -3.011, 24.118], [-18.065, 1.662, 24.118], [-19.834, -3.303, 24.118], [-17.18, -4.179, 24.118], [-14.527, -5.055, 24.118], [-20.276, -0.382, 24.118], [-10.989, 4.874, 24.118], [-16.738, -7.1, 24.118], [-22.487, -2.427, 24.118]]}, "structure_relaxed_by_DFT": {"cell_angstrom": [[-8.403, 5.549, 0.0], [-8.403, -11.098, 0.0], [0.0, 0.0, 29.618]], "elements": ["Si", "Si", "Si", "Si", "Si", "Si", "Ni", "Ni", "Ni", "Ni", "Ni", "Ni", "Ni", "Ni", "Ni", "Ni", "Ni", "Ni", "Si", "Si", "Si", "Si", "Si", "Si", "Si", "Si", "Si", "Si", "Si", "Si", "Ni", "Ni", "Ni", "Ni", "Ni", "Ni", "Ni", "Ni", "Ni", "Ni", "Ni", "Ni", "Si", "Si", "Si", "Si", "Si", "Si", "Si", "Si", "Si", "Si", "Si", "Si", "Ni", "Ni", "Ni", "Ni", "Ni", "Ni", "Ni", "Ni", "Ni", "Ni", "Ni", "Ni", "Si", "Si", "Si", "Si", "Si", "Si", "Si", "Si", "Si", "Si", "Si", "Si", "Ni", "Ni", "Ni", "Ni", "Ni", "Ni", "Ni", "Ni", "Ni", "Ni", "Ni", "Ni", "Si", "Si", "Si", "Si", "Si", "Si", "Si", "Si", "Si", "Si", "Si", "Si", "Ni", "Ni", "Ni", "Ni", "Ni", "Ni", "Ni", "Ni", "Ni", "Ni", "Ni", "Ni", "Si", "Si", "Si", "Si", "Si", "Si", "Au", "Au", "Au", "Au", "Au", "Au", "Au", "Au", "Au", "Au", "Au", "Au", "Au", "Au", "Au", "Au", "Au", "Au", "Au", "Au", "Au", "Au", "Au", "Au", "Au", "Au", "Au", "Au", "Au", "Au", "Au", "Au", "Au", "Au", "Au", "Au", "Au", "Au", "Au", "Au", "Au", "Au", "Au", "Au", "Au", "Au", "Au", "Au", "Au", "Au", "Au", "Au", "Au", "Au", "Au", "Au", "Au", "Au", "Au", "Au", "Au", "Au", "Au", "Au", "Au", "Au", "Au", "Au", "Au", "Au", "Au", "Au", "Au", "Au", "Au", "Au"], "positions_angstrom": [[-11.058, -3.52, 5.5], [-11.058, -9.069, 5.5], [-11.058, 2.029, 5.5], [-15.26, -4.805, 5.5], [-6.857, 0.744, 5.5], [-6.857, -4.805, 5.5], [-13.059, -4.523, 5.808], [-4.656, 1.026, 5.808], [-4.656, -4.523, 5.808], [-8.858, -3.802, 5.809], [-8.858, -9.351, 5.809], [-8.858, 1.747, 5.809], [-5.926, -6.468, 6.818], [-14.329, -6.468, 6.818], [-5.926, -0.919, 6.818], [-10.128, -1.857, 6.818], [-10.128, -7.406, 6.818], [-1.725, -1.857, 6.818], [-7.805, -7.725, 6.86], [-7.805, 3.372, 6.86], [-7.805, -2.176, 6.86], [-12.006, -0.599, 6.86], [-12.006, -6.148, 6.86], [-3.604, -0.599, 6.86], [-13.883, -3.147, 7.312], [-5.48, 2.402, 7.312], [-5.48, -3.147, 7.312], [-9.682, -5.179, 7.312], [-1.278, 0.37, 7.312], [-9.682, 0.37, 7.312], [-15.767, -4.486, 7.772], [-7.364, 1.062, 7.772], [-7.364, -4.486, 7.772], [-11.566, -3.838, 7.771], [-3.162, 1.711, 7.771], [-3.162, -3.838, 7.771], [-8.595, -1.046, 8.78], [-8.595, -6.595, 8.78], [-8.595, 4.503, 8.78], [-12.796, -1.729, 8.78], [-12.796, -7.278, 8.78], [-4.393, -1.729, 8.78], [-10.498, -2.312, 9.03], [-10.498, -7.86, 9.03], [-2.095, -2.312, 9.03], [-6.296, -6.013, 9.03], [-14.699, -6.013, 9.03], [-6.296, -0.464, 9.03], [-8.058, -8.788, 9.457], [-8.058, 2.309, 9.457], [-8.058, -3.24, 9.457], [-12.26, -5.084, 9.457], [-3.857, 0.465, 9.457], [-3.857, -5.084, 9.457], [-9.962, -4.504, 9.715], [-9.962, -10.053, 9.715], [-9.962, 1.045, 9.715], [-14.164, -3.82, 9.715], [-5.76, 1.729, 9.715], [-5.76, -3.82, 9.715], [-11.24, -1.03, 10.832], [-11.221, -6.596, 10.81], [-2.822, -1.039, 10.822], [-7.027, -7.278, 10.803], [-7.02, 3.803, 10.806], [-7.039, -1.733, 10.84], [-13.121, -2.334, 11.03], [-13.102, -7.905, 11.042], [-4.724, -2.319, 11.056], [-8.933, -0.453, 11.063], [-8.916, -5.992, 11.033], [-0.507, -0.451, 11.021], [-10.694, -3.228, 11.48], [-10.667, -8.796, 11.501], [-10.692, 2.321, 11.489], [-14.884, -5.1, 11.477], [-6.487, 0.462, 11.506], [-6.494, -5.072, 11.476], [-12.594, -4.518, 11.722], [-4.154, 1.012, 11.728], [-4.206, -4.473, 11.74], [-8.405, -3.807, 11.752], [-8.37, -9.361, 11.731], [-8.404, 1.719, 11.729], [-5.397, -6.582, 12.749], [-13.839, -6.641, 12.768], [-5.408, -1.034, 12.796], [-9.699, -1.698, 12.82], [-9.606, -7.268, 12.794], [-9.572, 3.813, 12.786], [-7.29, -7.897, 13.093], [-7.295, 3.125, 13.087], [-7.346, -2.353, 13.16], [-11.543, -0.342, 13.135], [-11.528, -5.993, 13.081], [-3.087, -0.435, 13.144], [-13.33, -3.248, 13.529], [-4.932, 2.194, 13.519], [-4.963, -3.251, 13.642], [-9.138, -5.068, 13.531], [-9.091, -10.653, 13.474], [-9.196, 0.537, 13.575], [-15.167, -4.553, 13.69], [-6.868, 0.947, 13.756], [-6.819, -4.55, 13.699], [-11.06, -3.824, 13.675], [-10.981, -9.353, 13.725], [-11.045, 1.847, 13.732], [-8.025, -6.561, 14.724], [-7.905, 4.512, 14.692], [-8.247, -1.068, 14.759], [-12.236, -1.744, 14.722], [-12.243, -7.355, 14.671], [-3.908, -1.668, 14.803], [-10.017, -2.436, 15.061], [-10.055, -7.68, 15.063], [-1.618, -2.048, 15.052], [-5.766, -6.062, 15.025], [-14.036, -6.029, 15.041], [-6.038, -0.855, 15.017], [-13.077, 2.468, 16.817], [-10.544, 1.467, 16.323], [-16.277, 6.313, 16.716], [-13.503, 5.749, 16.916], [-15.511, 0.637, 16.766], [-12.682, -0.338, 16.925], [-9.968, -1.186, 17.064], [-15.664, 3.439, 16.9], [-17.143, -1.806, 17.083], [-14.747, -2.846, 15.839], [-12.154, -3.181, 16.92], [-18.21, 0.842, 16.001], [-19.984, -3.271, 16.809], [-17.452, -4.321, 15.808], [-15.163, -5.278, 17.041], [-20.685, -0.417, 16.831], [-10.93, 4.876, 16.883], [-16.823, -7.566, 17.017], [-22.832, -2.892, 15.844], [-14.134, 4.002, 19.226], [-11.494, 3.149, 19.153], [-8.933, 2.142, 19.252], [-14.645, 6.966, 19.163], [-16.454, 1.959, 19.149], [-13.773, 1.104, 19.184], [-11.103, 0.249, 19.204], [-16.788, 4.868, 19.263], [-18.658, -0.015, 18.828], [-15.956, -0.834, 19.285], [-13.366, -1.854, 19.202], [-19.093, 2.779, 19.278], [-20.89, -2.054, 19.201], [-18.294, -2.988, 19.233], [-15.629, -3.692, 19.178], [-12.989, -4.72, 19.202], [-20.377, -4.981, 19.229], [-17.703, -5.829, 19.163], [-15.14, -6.874, 19.257], [-15.264, 5.369, 21.548], [-12.611, 4.492, 21.548], [-9.957, 3.616, 21.548], [-7.304, 2.74, 21.548], [-17.476, 3.324, 21.548], [-14.822, 2.448, 21.548], [-12.168, 1.572, 21.548], [-9.515, 0.696, 21.548], [-19.687, 1.28, 21.548], [-17.033, 0.404, 21.548], [-14.38, -0.472, 21.548], [-11.726, -1.348, 21.548], [-21.898, -0.764, 21.548], [-19.245, -1.64, 21.548], [-16.591, -2.517, 21.548], [-13.938, -3.393, 21.548], [-21.456, -3.685, 21.548], [-18.802, -4.561, 21.548], [-16.149, -5.437, 21.548], [-13.2, 2.838, 23.915], [-10.547, 1.962, 23.915], [-16.296, 6.634, 23.915], [-13.643, 5.758, 23.915], [-15.412, 0.793, 23.915], [-12.758, -0.083, 23.915], [-10.105, -0.959, 23.915], [-15.854, 3.714, 23.915], [-17.623, -1.251, 23.915], [-14.97, -2.127, 23.915], [-12.316, -3.003, 23.915], [-18.065, 1.669, 23.915], [-19.834, -3.295, 23.915], [-17.181, -4.172, 23.915], [-14.527, -5.048, 23.915], [-20.277, -0.375, 23.915], [-10.989, 4.882, 23.915], [-16.739, -7.092, 23.915], [-22.488, -2.419, 23.915]]}, "work_of_adhesion_is_capped": "The calculated work to part is larger than the metal's own work of cohesion, so the work of adhesion is the latter. The work to part is the interface's, and a margin of under about 0.1 J/m² doesn't settle which would break first.", "run_times": ["search of a film's placings with PET-MAD (196 atoms): 169 s on 16 vCPUs (AMD EPYC).", "r²SCAN+rVV10 relaxation of a slab, 5 runs (76 to 196 atoms): 75 to 4,704 s each on 16 vCPUs (AMD EPYC, Intel Xeon)."]}